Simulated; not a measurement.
{"property": "adsorption energy", "adsorbate": "H2S", "adsorbate_name": "hydrogen sulfide", "adsorbate_formula": "H2S", "surface": "bare amorphous InGaZnO₄", "series": ["Adsorption of the hydrides of Si, P, S and Cl on bare amorphous InGaZnO₄, changing the element"], "definition": "The energy of the slab with one adsorbate, less those of the relaxed clean slab and the free adsorbate, so that a negative one means binding. It has no zero-point, thermal or spin–orbit term.", "method": "Plane-wave PAW DFT, with a dipole correction and Gaussian smearing of 0.01 eV, extrapolated to none. r²SCAN+rVV10 relaxed the slabs at a cutoff of 570 eV with the Γ point. rev-vdW-DF2, RPBE-D3, HSE06-D3 and ωB97M-V are self-consistent single points on those structures, at 510 eV (570 for ωB97M-V). D3 is the dftd3 library's, with zero damping for RPBE and Becke–Johnson damping for HSE06. The free adsorbate is in a box, at Γ. The DFT code's cutoffs are the middle of a smooth edge, and its single points have its search for lower electronic states. The slab's runs have no spin, and that with the adsorbate was tested for a magnetic state.", "slab": "The slab was cut from a glass that the learned potential PET-MAD-S 1.6 quenched from the melt, and that r²SCAN+rVV10 relaxed to zero stress. Its lower part is held, and carries three split water molecules. That potential placed the water, and annealed the slab, and r²SCAN+rVV10 then chose among several forms. Its cell has 51 O, 12 Zn, 12 In, 12 Ga and 6 H, and one adsorbate on one side, which is 0.86 per nm².", "search": "The learned potential PET-MAD with D3 proposed poses from 80 starts and 24 further moves, and a second search proposed other sites for a product. DFT took a few steps in 13 trials, and went on to relax 6. The search was for the whole molecule, and didn't look for its reactions, whose products may lie much lower. One of DFT's starts was a structure from a separate study on the same slab. Starts were put in contact, so a barrier may lie between the gas and a structure here.", "known_errors": "Against 25 measured energies of small molecules on bare MgO, TiO₂ and ZnO, r²SCAN+rVV10 passed our check. It missed them by 0.12 eV on average (20% of their mean), always binding too strongly, and changes between like cases by 0.08 eV (23%). The other methods' errors in the energies were 9% in rev-vdW-DF2, 17% in RPBE-D3, 24% in HSE06-D3 and 19% in ωB97M-V. None of those adsorbates had S, so this case counts as unchecked. In 76 adsorptions of molecules on silicon and, less often, its oxide and nitride, mostly weak ones, the mean differences from our values corrected to CCSD(T) were 8% (0.05 eV) for r²SCAN+rVV10, 10% for rev-vdW-DF2, 12% for ωB97M-V, 15% for RPBE-D3 and 17% for HSE06-D3. In 70 random cases, two searches that were at least as thorough as this one differed by over 0.05 eV in five (by up to 1.2 eV, or about 50%), and in a sixth only one of them found a minimum with the molecule whole. So a lower structure is missed in a few per cent or more. In 25 cases, 1.3 to 2 times the area moved the energy by 0.02 eV on average (1%), and 0.19 at most. In 27 cases on nine crystalline faces, a slab half as thick again moved it by 0.01 eV on average (1%) and 0.08 at most, but on rutile TiO₂(110) the thickness moved it by up to 0.3 eV (12%). ", "notes": ["This is one patch of 1.2 nm² of one glass, whose sites differ from each other and from other patches'."], "adsorption_energy_eV": {"r²SCAN+rVV10": -1.1, "rev-vdW-DF2": -0.96, "RPBE-D3": -0.97, "HSE06-D3": -1.1, "ωB97M-V": -1.01}, "agreement": "The 5 functionals agree on the sign. They span 0.14 eV, or 13% of r²SCAN+rVV10's value.", "lower_product_from_another_start": {"about": "So in r²SCAN+rVV10 the whole adsorbate is at best metastable. The barrier to this wasn't calculated and may be high, and other products may lie lower.", "binding": "It is split into SH (bonded to the surface's Zn) and H (bonded to the surface's O). Within the adsorbate 1 S–H bond opened.", "energy_from_the_same_zero_eV": {"r²SCAN+rVV10": -2.08, "rev-vdW-DF2": -1.81, "RPBE-D3": -1.78, "HSE06-D3": -2.14, "ωB97M-V": -2.07}}, "log10_of_the_desorption_rate_per_s": {"about": "Only an estimate, which takes the binding energy for the barrier. Its prefactor of 1e15 per second is assumed, and could be off by two or three powers of ten. Each 0.1 eV of error in the energy is about another, and r²SCAN+rVV10 mostly binds too strongly, so the true rate is probably higher, and may lie outside the range. A reaction may come first.", "150 °C": {"r²SCAN+rVV10": 2, "range_over_the_functionals": [2, 4]}, "300 °C": {"r²SCAN+rVV10": 5, "range_over_the_functionals": [5, 7]}}, "in_r²SCAN+rVV10": {"geometry": {"about": "A bond here is a distance within 0.4 Å of the sum of two covalent radii, or 0.3 Å with H.", "binding": "Its S is bonded to 1 Zn of the surface. It donates 1 hydrogen bond.", "bonds_to_the_surface": {"adsorbate S (which had bonds to 2 H) to surface Zn (which had bonds to 3 O)": {"ang": [2.42], "bond_index_ICOBI": [0.29]}}, "hydrogen_bonds_ang": [{"adsorbate S–H···O": 1.88}], "height_of_its_lowest_S_over_the_outermost_O_ang": 0.67, "its_most_changed_bonds_free_and_adsorbed_ang": {"S–H": [[1.341, 1.399], [1.341, 1.345]]}, "angles_free_and_adsorbed_deg": {"at its bonded S": [[91.9], [94.3]]}, "largest_move_in_the_slab_but_for_H_ang": {"Zn": 0.37}, "shortest_distance_to_its_periodic_images_ang": 9.43}, "parts_of_the_energy_eV": {"straining_the_slab": 0.38, "straining_the_adsorbate": 0.05, "joining_the_two_in_those_shapes": -1.53}, "rVV10's_term_within_the_whole_eV": -0.17, "bader_charges_e": {"net_on_the_adsorbate's_atoms": 0.13, "at_its_closest_bonds_before_and_after": {"adsorbate S (which had bonds to 2 H)": [0.06, -0.13], "surface Zn (which had bonds to 3 O)": [1.28, 1.25]}}, "dipole_of_the_free_adsorbate_debye": 1.01, "shift_of_the_vacuum_level_on_adsorption_eV": -0.57, "vibrations": {"about": "Harmonic and unscaled. The slab is fixed but for atoms bonded to the adsorbate (unless 6.5 or more times as heavy as their partner), so some modes are partly the slab's. The zero-point change is with all of it fixed. The adsorbed list has only modes with over 12% of their kinetic energy on the adsorbate. Modes against the surface are rough, and those under 100 cm⁻¹ aren't listed.", "free_per_cm": [2717, 2702, 1202], "adsorbed_per_cm": [2679, 2046, 1210, 709, 466, 344, 246, 228, 180, 139], "change_of_zero_point_energy_on_adsorption_eV": 0.07}, "other_relaxed_structures": [{"binding": "Its S is bonded to 1 Ga of the surface. It donates 1 hydrogen bond.", "closest_bonds": ["adsorbate S (which had bonds to 2 H) to surface Ga (which had bonds to 4 O), 2.60 Å"], "energy_from_the_same_zero_eV": -0.91}, {"binding": "Its S is near enough to the surface's Ga for a long or partial bond.", "closest_bonds": ["adsorbate S (which had bonds to 2 H) to surface Ga (which had bonds to 4 O), 2.68 Å"], "energy_from_the_same_zero_eV": -0.84}], "structure": {"about": "In Å, from the slab's nearest atom, with z along the outward normal.", "cell_ang": [[10.829, 0.0, 0.0], [0.318, 10.751, 0.0], [0.0, 0.0, 28.0]], "adsorbate": ["S -1.05 -3.00 0.67", "H -2.16 -2.70 1.37", "H -0.79 -1.67 0.31"], "nearest_atoms_of_the_slab": ["O 0.00 0.00 0.00", "Zn -2.09 -3.47 -1.47", "O -1.87 -1.66 -2.01", "In 1.62 -0.57 -1.10", "O 0.95 -2.16 -2.21", "Ga -0.47 1.35 -1.10", "O -0.83 -4.80 -2.36", "Ga -2.94 -0.19 -2.31", "O -2.35 1.32 -1.42", "Zn 1.18 -4.00 -2.26"]}}, "orbital_levels_from_the_vacuum_eV": {"about": "A thin slab's edges differ from a thick crystal's, and may be those of either face. An empty level within 1.2 eV of the vacuum is left out.", "r²SCAN+rVV10": {"clean_slab_over_the_whole_zone": {"highest_filled": -7.22, "lowest_empty": -5.28}, "free_adsorbate": {"highest_filled": -6.54}, "with_the_adsorbate_on_the_mesh": {"highest_filled": -6.75, "lowest_empty": -4.7, "shares_of_those_on_the_adsorbate": [0.0, 0.01]}}, "HSE06": {"clean_slab_over_the_whole_zone": {"highest_filled": -8.01, "lowest_empty": -4.99}, "free_adsorbate": {"highest_filled": -7.17}, "with_the_adsorbate_on_the_mesh": {"highest_filled": -7.59, "lowest_empty": -4.4, "shares_of_those_on_the_adsorbate": [0.01, 0.01]}}}, "runs_below": "They are those on the slab with its adsorbate, and any that ran out of memory. The references' had like inputs, and are left out with their warnings. The first steps were stopped after six on purpose, which the DFT code can call a failure.", "run_times": ["search for poses with the learned potential PET-MAD-S 1.6.0 and D3 (96 atoms): 681 s on 16 vCPUs (AMD EPYC).", "r²SCAN+rVV10 first steps from several poses in the DFT code, 4 runs (96 atoms): 160 to 300 s each on 8 vCPUs (AMD EPYC).", "r²SCAN+rVV10 relaxation, 4 runs (96 atoms): 35 to 135 s each on 8 vCPUs (AMD EPYC).", "relaxations with a learned potential, and not DFT (96 atoms): 27 s on one shared H100.", "r²SCAN+rVV10 forces at displaced structures, for vibrations, in the DFT code (96 atoms): 819 s on 8 vCPUs (Intel Xeon).", "r²SCAN+rVV10 single point, 4 runs (96 atoms): 108 to 335 s each on 8 vCPUs (AMD EPYC, Intel Xeon).", "rev-vdW-DF2 and RPBE single points, 2 runs (96 atoms): 38 to 53 s each on 8 vCPUs (AMD EPYC).", "HSE06 single point (96 atoms): 223 s on 8 vCPUs (AMD EPYC).", "ωB97M-V single point (96 atoms): 821 s on 8 vCPUs (Intel Xeon).", "HSE06 single point (96 atoms): 13 s on one H200.", "ωB97M-V single point (96 atoms): 21 s on one H200."]}